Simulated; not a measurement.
{"formula": "Ag5Zn6Ga", "space_group": "Immm", "property": "orbital make-up of the electronic states", "method": {"name": "r²SCAN, with Löwdin's projections of the states", "program": "our DFT code", "known_error": "In our tests on 61 crystals, our DFT code and VASP agreed within 0.05 eV on a centre and 1 point on a share nine times in ten, but another choice of orbitals often changes a share by 10 to 60% of itself, and typically moves a centre by 0.1 eV, or by 0.3 for an early metal's d and 0.7 for a metal's p."}, "notes": ["Our DFT code projects the states on free atoms' orbitals, made orthogonal by Löwdin's method, and our own script averages over energy, so counts and shares are approximate.", "A shell's centre is the mean energy of the middle 80% of its filled states, over all its element's atoms, and its marks are the means around their 10% and 90% points. Its count includes its share of the bonds, so a formally empty shell has one too.", "In our tests against measurement (in arXiv:1505.05245 and arXiv:2007.11150), r²SCAN put the d states of Zn and Cd 1.6 to 3.2 eV too high.", "Energies are from the Fermi level, and states are counted down to −12 eV, or −17 for Zn 3d, Ga 4s and Ga 4p. A shell may have gaps between its marks, so its centre is a mean and needn't be a level. Weight in a distant band can pull a mark far out, and the centre too.", "Densities of states are of both spins, and are converged to about 5%, except beside narrow peaks and in dips. Those at the Fermi level are averaged over about 0.1 eV, so beside a steep edge they take in its tail."], "caution": "Some of these results are doubtful; see the notes after them.", "values": {"filled_shells": {"Ag 4d": {"electrons_per_atom": 9.8, "centre_eV": -5.53, "lower_mark_eV": -7.0, "upper_mark_eV": -4.5}, "Zn 3d": {"electrons_per_atom": 10.0, "centre_eV": -7.96, "lower_mark_eV": -8.3, "upper_mark_eV": -7.2}, "Ga 4s": {"electrons_per_atom": 1.6, "centre_eV": -6.61, "lower_mark_eV": -10.0, "upper_mark_eV": -1.7}, "Ga 4p": {"electrons_per_atom": 3.3, "centre_eV": -3.86, "lower_mark_eV": -8.1, "upper_mark_eV": -0.8}}, "states_at_the_fermi_level_per_eV_per_atom": 0.23, "mean_states_per_eV_per_atom_in_ranges_from_the_fermi_level": {"−1.5 to 0 eV": 0.25, "−0.3 to 0 eV": 0.23, "0 to 0.3 eV": 0.21, "0 to 1.5 eV": 0.26}, "shares_at_the_fermi_level_percent": {"Ga 4p": 14, "Ag 4d": 6, "Ga 4s": 3, "Zn 3d": 1, "the rest": 76}, "states_at_the_fermi_level_per_eV_per_atom_of_its_element": {"Ag 4d": 0.033, "Zn 3d": 0.005, "Ga 4s": 0.078, "Ga 4p": 0.38}}, "structure": {"cell": {"a": 4.103, "b": 7.309, "c": 12.42}, "sites": [["Ag", "2a", 0, 0, 0], ["Ag", "4i", 0, 0, 0.3313], ["Ag", "4j", 0.5, 0, 0.1643], ["Zn", "4h", 0, 0.2454, 0.5], ["Zn", "8l", 0, 0.2518, 0.1658], ["Ga", "2d", 0.5, 0, 0.5]], "relaxed_in": "r²SCAN", "starting_structure": "a calculated one from the Alexandria database"}, "ground_state": {"method": "r²SCAN", "program": "our DFT code", "energy_above_hull_meV_per_atom": 42, "magnetic_order": "none"}, "notes_on_the_results": {"notes": ["Within 1.5 eV of the Fermi level the density of states, per eV and atom and averaged over about 0.1 eV, is highest (0.31) at +1.20 eV. Within 1.5 eV of the Fermi level it is lowest (0.19) at +0.30 eV.", "The rest of the states lies in shells that aren't named, such as most elements' outer s, or in no orbital, as between the atoms. At the Fermi level it is so large that the named shells are a poor description. Most metals' empty p shells aren't projected on, so their neighbours' counts and shares take in part of that weight.", "The remaining notes are on the crystal's structure and ground state.", "The crystal's relaxation began in space group C2/m with 12 atoms in the primitive cell, and ended within 0.03 Å of the higher symmetry of space group Immm."]}, "run_times": {"this_property": ["Our DFT code, r²SCAN single point with density of states (12 atoms, 9×9×9 k-mesh, 17×17×17 k-mesh for the density of states): 47 s on 16 vCPUs (AMD EPYC)."]}}